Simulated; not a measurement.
{"formula": "NiGeF4", "space_group": "Pmn2_1", "property": "dielectric response", "method": {"name": "r²SCAN+U (U = 2.4 eV on Ni) finite displacements for the vibrations and the Born charges, by forces and Berry phases, and HSE06 perturbation theory for the electronic permittivity, at 0 K, in its magnetic order", "program": "dft", "known_error": "In our tests of this method on magnetic insulators in which HSE06 gave a value, most of them with a U, the electronic permittivity was typically 5% from the measured one (12 crystals, whose mean errors reached 10%), and the static one typically 7% (15, many measured at room temperature, whose mean errors reached 21%), but no tested crystal was made of layers or chains."}, "notes": ["Perturbation theory here doesn't take r²SCAN with spin, so the electronic permittivity is HSE06's, on the same structure.", "The indices and the reflectance, at normal incidence, hold well below the gap and above the vibrations, and the polarisability is by Clausius and Mossotti's relation. A single permittivity is a mean over directions, and the single index and the reflectance follow from the mean electronic permittivity. The principal indices are listed lowest first, and the birefringence is their spread.", "Tensors have x along a and y in the plane of a and b, and a Born tensor is that of the atom at its site's listed position, with a row for each direction of the field. An element's sites are numbered in the structure's order.", "The listed frequencies are harmonic, at Γ and transverse, with each degenerate set given once, and a negative one is imaginary. Stability away from Γ wasn't calculated.", "The remaining notes are on the crystal's structure and ground state.", "In our tests on five chlorides and bromides, the gap in r²SCAN with a U was up to 1.5 eV too narrow. We have tested no fluoride, whose gap may be several eV too narrow.", "r²SCAN+U can choose the wrong magnetic order, or give one to a crystal that really has none."], "caution": "The crystal's structure or ground state is in some doubt; see the notes after the results.", "values": {"static_permittivity": null, "electronic_permittivity": 2.47, "ionic_permittivity": null, "refractive_index": 1.57, "principal_refractive_indices": [1.563, 1.573, 1.581], "birefringence": 0.019, "reflectance_below_the_gap": 0.05, "electronic_polarisability_Å3_per_formula_unit": 7.16, "static_permittivity_tensor": null, "electronic_permittivity_tensor": [[2.48, 0, 0], [0, 2.5, 0], [0, 0, 2.44]], "born_charges_e": [{"site": "Ni", "mean": 2.15, "tensor": [[2.12, 0, 0], [0, 2.22, -0.15], [0, -0.01, 2.12]]}, {"site": "Ge", "mean": 2.54, "tensor": [[2.31, 0, 0], [0, 2.77, 0.2], [0, 0.17, 2.53]]}, {"site": "F1", "mean": -1.17, "tensor": [[-1.22, 0, 0], [0, -1.44, -0.31], [0, -0.29, -0.84]]}, {"site": "F2", "mean": -1.19, "tensor": [[-0.53, 0, 0], [0, -1.14, -0.8], [0, -1.05, -1.9]]}, {"site": "F3", "mean": -1.17, "tensor": [[-1.34, -0.62, -0.13], [-0.39, -1.21, 0.37], [-0.08, 0.49, -0.95]]}], "infrared_active_frequencies_cm-1": [-89, 86, 96, 126, 128, 154, 159, 164, 179, 180, 217, 234, 239, 252, 272, 287, 300, 344, 349, 376, 445, 460, 494, 498, 539, 557], "permittivity_that_each_adds": null, "other_optical_frequencies_cm-1": [-97, 91, 123, 200, 258, 304, 359], "highest_polar_longitudinal_frequency_cm-1": 597}, "structure": {"cell": {"a": 5.53, "b": 6.774, "c": 4.862}, "sites": [["Ni", "2a", 0, 0.035, 0], ["Ge", "2a", 0, 0.6687, 0.4266], ["F", "2a", 0, 0.293, 0.1436], ["F", "2a", 0, 0.7925, 0.7646], ["F", "4b", 0.2201, 0.874, 0.2638]], "relaxed_in": "r²SCAN+U (U = 2.4 eV on Ni)", "starting_structure": "a calculated one from the Alexandria database"}, "ground_state": {"method": "r²SCAN+U", "program": "dft", "energy_above_hull_meV_per_atom": 173, "magnetic_order": "antiferromagnetic"}, "notes_on_the_results": {"notes": ["Light that passes straight through the layers has indices of 1.563 and 1.573, which differ by 0.011.", "The static permittivity is too unsure to count as a result. A vibration at Γ is imaginary, at 97i cm⁻¹, so in r²SCAN+U the crystal would distort, unless zero-point motion or heat holds it. The ions' response holds only at a minimum. Moving the atoms along the vibration at 97i cm⁻¹ would lower the space group to P2_1. From the electrons and the real vibrations alone, the static permittivity would be 4.85 along a, 5.08 along b and 6.03 along c, with a mean of 5.32. That leaves out a polar vibration that came out imaginary or at zero, so a real crystal's value may be far higher for a field along that vibration's dipole.", "The lowest optical vibration's kinetic energy is 59% F and 40% Ge, and the highest one's 87% F and 11% Ge.", "By site, the lowest vibration's kinetic energy is 45% F1, 40% Ge and 10% F2.", "For comparison, the crystal was relaxed again and calculated wholly in PBEsol, with a U of 6.2 eV on Ni. Its volume there is 9.2% smaller. Its gap on the k-mesh is then 3.40 eV. That gives a mean electronic permittivity of 3.05 and no firm static one, with the lowest vibration at 91i cm⁻¹. That relaxation, and any run in PBEsol with phonons or Berry phases, count in this record's times, but not in its values.", "The remaining notes are on the crystal's structure and ground state.", "The crystal's relaxation moved far from the starting structure."]}, "run_times": {"this_property": ["r²SCAN+U finite-difference Γ-point phonons with their ground state (24 atoms, 24 k-points, spin-polarised): 53 min on 16 vCPUs (Intel Xeon).", "r²SCAN+U single point with Berry-phase polarisation (24 atoms, 40 k-points, spin-polarised): 41 s on 4 vCPUs (Intel Xeon).", "r²SCAN+U single point with Berry-phase polarisation, 22 runs (24 atoms, 40 k-points, spin-polarised): 16 to 51 s each on 16 vCPUs, summing to 13 min.", "HSE06 single point (24 atoms, 8 k-points, spin-polarised): 45 s on 16 vCPUs (Intel Xeon).", "HSE06 DFPT permittivity and Born charges with their ground state (24 atoms, 8 k-points, further k-points of its own for the field's response, spin-polarised): 7.2 min on 32 vCPUs (Intel Xeon).", "PBEsol+U single point (24 atoms, 24 k-points, spin-polarised): 21 s on 4 vCPUs (Intel Xeon).", "PBEsol+U relaxation, 3 runs (24 atoms, spin-polarised): from 11 s (36 k-points, 2 steps) to 33 s (24 k-points, 11 steps) on 16 vCPUs, summing to 55 s.", "PBEsol+U single point with band energies, 4 runs (24 atoms, 120 k-points, spin-polarised): from 26 s (bands at 13 k-points) to 40 s (bands at 72 k-points) on 16 vCPUs (Intel Xeon), summing to 2.1 min.", "PBEsol+U DFPT Γ-point phonons, permittivity and Born charges with their ground state (24 atoms, 36 k-points, further k-points of its own for the field's response, spin-polarised): 2.8 min on 16 vCPUs (Intel Xeon).", "Together these used 23 vCPU-hours."]}}